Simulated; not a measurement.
{"formula": "K3TbGe3O8(OH)2", "space_group": "Pnma", "property": "refractive index and optical absorption", "method": {"name": "r²SCAN by independent particles, moved to HSE06's gap, without excitons, local fields, phonons or spin–orbit coupling", "program": "our DFT code", "known_error": "We have no test with 4f electrons held in the core, and in our tests on 54 other crystals with direct gaps over 1.2 eV, it missed the refractive index measured below the gap by 3% on average."}, "notes": ["The 4f electrons of Tb are held in the core, so every transition from or to them is missing, and the real crystal can absorb light below these onsets.", "The remaining notes are on the crystal's structure and ground state.", "Tb is calculated as trivalent, with its 4f electrons held in the core, so their moment and levels are left out. Its PAW file is pslibrary's, regenerated with an added f projector that was set by agreement with VASP.", "Tb's filled 4f level can really lie above the anions' bands, and narrow the gap greatly.", "The gap in r²SCAN is usually too narrow, unless a real 4f level lies inside it."], "values": {"refractive_index_at_long_wavelengths": 1.63, "electronic_permittivity": 2.67, "refractive_index_at_589_nm": 1.65, "refractive_index_at_589_nm_by_polarisation": {"along a": 1.67, "along b": 1.63, "along c": 1.65}, "birefringence_at_long_wavelengths": 0.036, "birefringence_at_589_nm": 0.038, "abbe_number": 52, "onset_of_direct_absorption_at_1_per_μm_eV": 5.83, "onset_above_band_gap_eV": 0.22, "onset_of_direct_absorption_at_10_per_μm_eV": 6.58, "direct_absorption_at_589_nm_per_μm": 0, "efficiency_of_an_ideal_solar_cell_0.5_μm_thick_by_direct_absorption_percent": 0.0}, "structure": {"cell": {"a": 13.702, "b": 13.609, "c": 6.052}, "sites": [["K", "4c", 0.1293, 0.25, 0.0802], ["K", "8d", 0.1324, 0.0177, 0.4133], ["Tb", "4c", 0.458, 0.25, 0.9146], ["Ge", "4c", 0.2447, 0.25, 0.589], ["Ge", "8d", 0.0992, 0.599, 0.9112], ["O", "4c", 0.1198, 0.25, 0.5782], ["O", "4c", 0.2968, 0.25, 0.8465], ["O", "8d", 0.0324, 0.6298, 0.1448], ["O", "8d", 0.0401, 0.6269, 0.6677], ["O", "8d", 0.131, 0.029, 0.9148], ["O", "8d", 0.2195, 0.6473, 0.9228], ["H", "8d", 0.0711, 0.0687, 0.8832]], "relaxed_in": "r²SCAN", "starting_structure": "a measured one from the Crystallography Open Database"}, "ground_state": {"method": "r²SCAN", "program": "our DFT code", "energy_above_hull_meV_per_atom": 0, "magnetic_order_without_4f_moments": "none"}, "notes_on_the_results": {"notes": ["Every transition is moved up by 1.10 eV, which makes the least direct gap 5.61 eV, as in HSE06. That is also its band gap.", "The transition across r²SCAN's least direct gap, at Γ, is weak: its Kane energy 2|p|²/m is 0.11 eV, as a mean over polarisations (0.05 along a, 0.12 along b and 0.15 along c). That is summed over the 8 transitions within about 0.03 eV of the lowest. The first transition at that point whose mean Kane energy is 1 eV or more lies 0.35 eV higher.", "Some polarisation reaches 1 per μm at 5.71 eV, and at 6.00 eV all of them do, a spread of 0.28 eV. By axis, it is first reached at 5.71 eV along a, 5.83 eV along b and 6.00 eV along c.", "Up to 13 eV, the mean ε₂, smoothed by 0.1 eV, has a peak of 3.0 at 9.1 eV.", "The onsets share the error of HSE06's gap. In our tests on crystals other than halides to which it gave 4 to 6 eV, HSE06 missed 14 measured band gaps by 0.4 eV on average, nearly always too narrow, and 28 edges of absorption by as much, either way."]}, "run_times": {"this_property": ["Our DFT code, HSE06 single point with band energies (76 atoms, 4 k-points, bands at 7 k-points): 9.3 min on 32 vCPUs (AMD EPYC).", "Our DFT code, r²SCAN single point with independent-particle optics (76 atoms, 16 k-points, 8-point k-mesh for the optics, 539 bands, k·p interpolation between the k-points): 4.0 min on 16 vCPUs (Intel Xeon).", "Our DFT code, r²SCAN single point with independent-particle optics (76 atoms, 16 k-points, 1 k-point for the optics, 166 empty bands): 63 s on 16 vCPUs (AMD EPYC).", "Together these used 6.3 vCPU-hours."]}}